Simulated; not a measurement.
{"formula": "CsFe(CN)3", "space_group": "Fm-3m", "property": "effective masses", "method": {"name": "r²SCAN without spin–orbit coupling or phonons, as the bare bands' conductivity masses, averaged over each edge's carriers at 300 K", "program": "The DFT code and BoltzTraP2 26.3.1", "known_error": "We have no test on the edges of a gap that may lie between d levels, whose masses depend strongly on the functional."}, "notes": ["The distance to the next band is the least at one k-point, among the states within 0.1 eV of the edge.", "Spin–orbit coupling splits a degenerate valence top, and in our tests on nine cubic crystals made the holes' density-of-states mass 1.8 times lighter.", "The remaining notes are on the crystal's structure and ground state.", "The gap in r²SCAN is typically 20 to 30% too narrow, by our tests."], "caution": "Some of these results are doubtful; see the notes after them.", "values": {"electron_mass_mₑ": 2.1, "electron_density_of_states_mass_mₑ": 8.9, "effective_density_of_conduction_states_at_300_K_per_cm3": 6.7e+20, "conduction_bottom_at": "Γ", "distance_to_the_next_conduction_band_eV": 0.0, "hole_mass_mₑ": 1.9, "hole_density_of_states_mass_mₑ": 5.7, "effective_density_of_valence_states_at_300_K_per_cm3": 3.4e+20, "valence_top_at": "Γ", "distance_to_the_next_valence_band_eV": 0.0}, "structure": {"cell": {"a": 9.977}, "sites": [["Cs", "8c", 0.25, 0.25, 0.25], ["Fe", "4a", 0, 0, 0], ["Fe", "4b", 0.5, 0.5, 0.5], ["C", "24e", 0.1897, 0, 0], ["N", "24e", 0.3069, 0, 0]], "relaxed_in": "r²SCAN", "starting_structure": "a calculated one from the Open Quantum Materials Database"}, "ground_state": {"method": "r²SCAN", "program": "dft", "energy_above_hull_meV_per_atom": 0, "magnetic_order": "none"}, "notes_on_the_results": {"notes": ["Two bands meet at the conduction bottom, to within 5 meV.", "Three bands meet at the valence top, to within 5 meV.", "The gap of these bands, 2.81 eV, is well under HSE06's with spin–orbit coupling, 5.06, but HSE06 can overstate the gaps of such compounds, so either may be the nearer."]}, "run_times": {"this_property": ["r²SCAN single point with band energies, 3 runs (16 atoms, 4×4×4 k-mesh): from 6 s (bands at 11 k-points) to 13 s (bands at 16 k-points) on 4 vCPUs, summing to 29 s.", "r²SCAN single point with band energies, 4 runs (16 atoms, 4×4×4 k-mesh): from 6 s (bands at 238 k-points) to 26 s (bands at 320 k-points) on 16 vCPUs, summing to 59 s.", "BoltzTraP2, band interpolation and Boltzmann transport (16 atoms, 5 bands, 321 irreducible k-points): 8 s on 4 vCPUs (AMD EPYC).", "Together these used 18 vCPU-minutes."]}}